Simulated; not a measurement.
{"formula": "Y2PtAu3Al4", "space_group": "P-4m2", "property": "relaxed structure and formation energy", "method": {"name": "r²SCAN", "program": "our DFT code", "known_error": "On alloys and other crystals with few anions or none in our tests, it missed measured formation enthalpies by 0.05 eV per atom and volumes by 1.5% on average. Its competing phases and elements may have used any of our builds. Put on one zero, their energies agreed within 0.13 meV per atom in nine of ten, but about one magnetic run in fifty ended in another state."}, "notes": ["A learned potential took the relaxation's first steps, and DFT finished it. No distortion of lower symmetry was looked for, except any that an order of spins or orbitals brings, so the crystal may be unstable against one.", "The values with spin–orbit coupling rest on a further run, with no atom moved. All the others leave it out. In our tests on six compounds, our DFT code and VASP differed by 0.01 eV per atom on average in the coupling's effect on the formation energy.", "The hull is built from a list of measured and predicted phases of these elements, in the same method. Most of those were relaxed by a learned potential and then loosely by DFT, which in a few left the potential's cell as it was.", "In our tests the cohesive energies of 22 transition metals missed by 0.4 eV per atom on average, and a compound carries its elements' errors in proportion.", "The states at the Fermi level are averaged over about 0.1 eV.", "A label such as Au1 counts that element's sites, in the structure's order.", "The formation energy is relative to hcp Y (ferromagnetic in r²SCAN, unlike the real metal; the moments lower that metal by about 40 meV per Y atom), fcc Pt, fcc Au and fcc Al.", "Our list of phases has no other structure of this formula, so none was compared."], "values": {"formation_energy_eV_per_atom": -0.877, "energy_above_hull_meV_per_atom": 31, "cohesive_energy_eV_per_atom": 4.73, "band_gap_eV": 0.0, "states_at_fermi_level_per_eV_per_atom": 0.42, "unenhanced_sommerfeld_coefficient_mJ_per_K2_per_mol_of_atoms": 0.99, "density_g_per_cm3": 9.29, "volume_Å3_per_atom": 19.16, "magnetic_order": "none", "formation_energy_with_spin_orbit_eV_per_atom": -0.902, "band_gap_with_spin_orbit_eV": 0.0, "states_at_fermi_level_with_spin_orbit_per_eV_per_atom": 0.41, "dimensions_of_bonding": 3, "is_polar": false, "nearest_neighbours_Å": {"Au–Al": 2.47, "Pt–Al": 2.52, "Y–Au": 3.27}, "neighbours": {"Y": "6 Au (4 at 3.27 and 2 at 3.35 Å), 8 Al (4 at 3.28 and 4 at 3.40 Å) and 2 Pt at 3.35 Å", "Pt": "4 Al at 2.52 Å, 4 Au at 3.03 Å and 4 Y at 3.35 Å [distorted cuboctahedron]", "Au1": "4 Al at 2.52 Å, 4 Pt at 3.03 Å and 4 Y at 3.35 Å [distorted cuboctahedron]", "Au2": "5 Al (1 at 2.47 and 4 at 2.57 Å) and 4 Y at 3.27 Å", "Al1 and Al2": "4 Au at 2.57 Å, 4 Al at 3.03 Å and 4 Y at 3.40 Å [distorted cuboctahedron]", "Al3": "3 Au (1 at 2.47 and 2 at 2.52 Å), 2 Pt at 2.52 Å and 4 Y at 3.28 Å"}, "lowest_mixture_of_other_formulas": [{"formula": "Y4Pt9Al24", "space_group": "P-1", "share_of_atoms": 0.411, "formation_energy_eV_per_atom": -0.993, "structure_is_by_analogy": true}, {"formula": "YAu2Al2", "space_group": "P4/nmm", "share_of_atoms": 0.306, "formation_energy_eV_per_atom": -0.786, "structure_is_by_analogy": true}, {"formula": "YAu2", "space_group": "I4/mmm", "share_of_atoms": 0.183, "formation_energy_eV_per_atom": -0.919, "structure_is_from": "the Materials Project"}, {"formula": "Y3Au5Al", "space_group": "Cmcm", "share_of_atoms": 0.1, "formation_energy_eV_per_atom": -0.912, "structure_is_by_analogy": true}], "energy_above_that_mixture_meV_per_atom": 31}, "structure": {"cell": {"a": 4.283, "c": 10.442}, "sites": [["Y", "2g", 0, 0.5, 0.2465], ["Pt", "1a", 0, 0, 0], ["Au", "1b", 0.5, 0.5, 0], ["Au", "2g", 0, 0.5, 0.6366], ["Al", "1c", 0.5, 0.5, 0.5], ["Al", "1d", 0, 0, 0.5], ["Al", "2g", 0, 0.5, 0.8731]], "relaxed_in": "r²SCAN", "before_relaxation": {"source": "a calculated one from the Alexandria database", "space_group": "P-4m2", "cell": {"a": 4.304, "c": 10.547}, "sites": [["Y", "2g", 0, 0.5, 0.2467], ["Pt", "1a", 0, 0, 0], ["Au", "1b", 0.5, 0.5, 0], ["Au", "2g", 0, 0.5, 0.6372], ["Al", "1c", 0.5, 0.5, 0.5], ["Al", "1d", 0, 0, 0.5], ["Al", "2g", 0, 0.5, 0.8726]]}}, "notes_on_the_results": {"notes": ["No lower state came from starting with parallel or opposed spins."]}, "run_times": {"relaxation_and_ground_state": ["The learned potential PET-MAD, first guess at the structure, which DFT may not use (10 atoms): 16 s on 4 vCPUs (AMD EPYC).", "Our DFT code, r²SCAN single point, 8 runs (10 atoms): from 11 s (196 k-points, light settings) to 28 s (192 k-points, spin-polarised, light settings) on 4 vCPUs (AMD EPYC), summing to 2.5 min.", "Our DFT code, r²SCAN single point, 4 runs (20 atoms, spin-polarised, light settings): from 18 s to 25 s (both of those: 96 k-points) on 16 vCPUs, summing to 91 s.", "Our DFT code, r²SCAN relaxation (10 atoms, 196 k-points, 5 steps): 27 s on 4 vCPUs (AMD EPYC).", "Our DFT code, r²SCAN single point with band energies (10 atoms, 256 k-points, bands at 126 k-points): 8 s on 16 vCPUs (AMD EPYC).", "Our DFT code, r²SCAN single point with density of states (10 atoms, 147 k-points, 1,176-point k-mesh for the density of states): 8 s on 16 vCPUs (AMD EPYC).", "Our DFT code, r²SCAN+SOC single point with density of states (10 atoms, 147 k-points, 1,176-point k-mesh for the density of states): 31 s on 16 vCPUs (AMD EPYC).", "Together these used 50 vCPU-minutes."]}}